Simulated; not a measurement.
{"material": "amorphous Ti₈₃Zr₁₇ oxide", "nominal_atomic_percent": {"O": 66.67, "Ti": 27.67, "Zr": 5.67}, "how_its_cells_were_made": "The learned potential PET-MAD-S 1.6 cooled 6 melts of about 101 atoms (starting temperature 3000 to 3400 K) at 65 to 74 K/ps, with its pressure corrected to DFT's, to 45% of their starting temperature, and then to 300 K in a few ps. VASP, in r²SCAN+rVV10 without spin, then relaxed each glass's atoms and volume at 0 K. Springs kept the hot anions from pairing. So fast a quench leaves more disorder than a real glass has, and the composition may really crystallise or unmix.", "cell": "Number 5 of 6. One cell's values scatter about the glass's.", "atoms_in_the_cell": {"O": 68, "Ti": 28, "Zr": 6}, "structure": {"method": "A learned potential's quench, last relaxed in r²SCAN+rVV10 by our DFT code.", "cubic_cell_side_angstrom": 10.428, "positions_angstrom": {"O": [[10.34, 9.92, 5.09], [7.67, 9.01, 6.16], [1.95, 6.7, 3.29], [5.24, 9.09, 5.75], [2.37, 2.74, 6.84], [9.92, 7.47, 7.35], [2.31, 7.02, 8.24], [4.44, 6.5, 4.98], [7.19, 9.93, 0.45], [8.57, 4.5, 6.6], [4.11, 1.64, 8.52], [4.18, 6.2, 10.1], [8.08, 5.61, 3.56], [9.86, 7.34, 4.66], [2.62, 4.35, 4.3], [3.18, 0.68, 5.82], [9.37, 8.52, 0.94], [10.36, 3.56, 9.81], [4.6, 7.68, 7.75], [1.4, 1.87, 4.17], [2.94, 4.84, 1.95], [6.55, 0.9, 5.08], [6.91, 7.62, 8.74], [6.71, 5.34, 9.91], [4.75, 8.89, 0.02], [1.33, 1.66, 9.12], [1.01, 10.17, 7.4], [1.29, 5.7, 10.37], [7.25, 7.21, 1.29], [3.24, 9.86, 8.79], [8.8, 9.45, 8.95], [9.0, 2.21, 4.88], [4.25, 0.68, 1.04], [10.32, 4.5, 4.31], [2.73, 9.37, 3.28], [1.06, 0.34, 1.02], [8.15, 4.04, 1.13], [5.07, 3.74, 0.72], [5.41, 5.13, 3.06], [0.29, 8.67, 2.83], [2.56, 8.35, 0.94], [2.41, 2.73, 0.8], [8.05, 2.79, 8.71], [4.03, 5.21, 7.14], [0.29, 3.65, 1.84], [2.63, 8.49, 5.63], [5.18, 9.76, 3.34], [7.0, 2.03, 2.63], [8.05, 9.76, 3.11], [6.93, 3.78, 4.63], [6.64, 6.25, 6.39], [1.57, 6.35, 5.74], [6.92, 7.64, 4.02], [8.52, 0.83, 7.35], [9.05, 1.24, 0.17], [5.75, 3.78, 8.33], [10.1, 6.03, 2.06], [4.49, 7.3, 2.24], [0.98, 8.42, 9.64], [6.18, 10.22, 8.36], [10.41, 2.64, 7.03], [2.82, 3.94, 8.93], [6.32, 1.64, 10.08], [4.14, 2.22, 3.4], [4.67, 2.91, 5.78], [0.53, 5.17, 7.78], [9.55, 1.5, 2.53], [9.29, 6.34, 9.83]], "Ti": [[1.05, 4.9, 2.95], [7.99, 0.7, 1.79], [7.91, 8.33, 10.25], [9.72, 4.96, 0.53], [0.79, 9.02, 1.05], [10.24, 1.05, 4.18], [0.41, 6.83, 8.86], [6.71, 9.49, 4.51], [6.48, 5.91, 4.61], [3.74, 9.73, 4.81], [6.84, 3.44, 9.92], [3.1, 8.16, 9.54], [2.86, 2.67, 4.94], [6.22, 8.73, 7.34], [3.7, 5.88, 3.47], [7.92, 0.77, 9.17], [8.7, 2.72, 6.78], [4.86, 0.3, 9.67], [0.63, 2.0, 0.39], [5.86, 2.33, 4.35], [1.06, 3.47, 8.26], [4.1, 9.09, 1.9], [1.22, 8.03, 4.34], [3.14, 6.77, 6.57], [2.86, 4.89, 0.09], [4.01, 2.45, 1.53], [4.15, 3.31, 7.57], [2.38, 0.76, 7.68]], "Zr": [[10.0, 5.77, 6.01], [5.7, 5.93, 1.18], [9.57, 9.49, 7.0], [8.79, 7.58, 2.83], [8.54, 3.6, 3.26], [5.73, 5.92, 8.18]]}}, "density": {"method": "The volume that VASP's r²SCAN+rVV10 gave after the learned potential's quench.", "known_error": "It was 4% from the measured density (root mean square) in 45 oxide glasses and dense films.", "g_per_cm3": 4.36}, "thermal_conductivity": {"method": "Calculated by the harmonic theory of Allen and Feldman, in r²SCAN+rVV10 without spin, by our plane-wave PAW DFT code. That relaxed the cell's atoms again at its volume, to 0.003 eV/Å, and found its force constants by perturbation theory, at 500 eV and Γ. They were interpolated to 4×4×4 wavevectors, with the long-ranged forces of the Born charges. A mode's diffusivity sums its couplings to the others by the heat flux, and we gave that sum's delta function a Gaussian's standard deviation of 1.2 meV, which is four spacings of the lower half of the modes. The modes have Bose–Einstein statistics, and the structure is frozen at every temperature. Anharmonicity, the long free paths of sound waves, any electrons' heat and a film's interfaces are left out.", "known_error": "It usually reads low, and it failed its check on films. For about 55 bulk oxide glasses at room temperature, it gave a median 0.8 of the measured value, and 0.65 to 1.1 for eight in ten. About a quarter of those were measured as diffusivities, which we multiplied by our own heat capacities. For 19 oxide and nitride films the median was 0.8 too, but that range was 0.5 to 1.6, and it predicted the changes between one laboratory's films no better than assuming none. In–Zn and In–Ga–Zn oxides read 0.45 to 0.75, and no oxide of Hf or Zr could be checked. Other temperatures are nearly unchecked, and the cold values can be much lower still, as Si₃N₄'s was at 100 K.", "at_300_k_w_per_m_k": 1.24, "along_x_y_and_z_at_300_k_w_per_m_k": [1.14, 1.25, 1.33], "by_temperature_w_per_m_k": {"100 K": 0.542, "150 K": 0.812, "200 K": 1.01, "250 K": 1.14, "300 K": 1.24, "400 K": 1.36, "500 K": 1.43, "600 K": 1.47}}, "dielectric_response": {"method": "Perturbation theory in r²SCAN+rVV10 by our DFT code, on a shifted 2×2×2 mesh, with the ions' part from the harmonic modes at Γ. One soft mode can dominate that part in a cell.", "known_error": "These weren't themselves checked against measurements. In 356 oxide cells both constants were a median 2% above those of a method in VASP, whose static constant erred by about 25% against measured oxides. That one was 1.6 to 1.8 times too high for five of nine films with much La or Zr, and only 0.4 to 0.6 of the four highest measured constants, those of Nb₂O₅, SrTa₂O₆, LaLuO₃ and a bismuth borate.", "electronic_dielectric_constant": 5.7, "static_dielectric_constant": 33.9, "mean_born_charges_e": {"O": -2.72, "Ti": 5.36, "Zr": 5.77}}, "run_times": ["r²SCAN+rVV10 relaxation, perturbation theory with a field and Allen–Feldman sums in our DFT code (102 atoms): 501 s on 16 vCPUs (AMD EPYC)."]}